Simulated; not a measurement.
{"molecule": "LaO(OH)", "what": "How hydroxooxolanthanum ionises, takes up an electron and breaks into ions, in the gas", "formula": "HLaO2", "ligands": {"OH": "hydroxo"}, "about": "Each species is calculated as one molecule in vacuum, in its lowest form found. Molecules are chosen to fill series, and some have never been made.", "series": ["The ions of MO(OH), in the gas", "The ions of La(O)X, in the gas", "Ions by the loss of O from MO(OH), in the gas", "Ions by the loss of O from La(O)X, in the gas", "Ions by the loss of OH from MO(OH), in the gas", "Ions by the loss of X from La(O)X, in the gas"], "method": {"program": "PySCF 2.15.1, with density fitting. Our own code converges most of its orbitals, by direct minimisation, moves the atoms, and does some of its sums in a faster order.", "structures": "Relaxed in ωB97X-D3(BJ) and def2-TZVP (def2-SVP on C and H past 12 atoms), with core potentials beyond Kr, and with diffuse s and p functions for an anion. Differences of its forces gave the harmonic vibrations. Hirshfeld's charges and spins rest on spherical, spin-restricted Hartree–Fock atoms in their ground configurations, with fractional fillings.", "search": "A neutral's shapes, conformers and spins were searched with the learned potential OrbMol-v2, and then with DFT. Each ion was relaxed in its likely spins, first in def2-SVP, from the neutral's structure, from forms that the potential proposed and, with up to 8 atoms, from stretched and bent ones. It's the lowest form that any start reached, even if its bonds changed. Other isomers weren't searched for, and may lie lower.", "energies": "Differences of single points on those structures, with all electrons and scalar relativity (X2C), in x2c-TZVPPall with diffuse s, p and d functions (on H, x2c-TZVPall with a diffuse s). Each electronic state is the lowest found in ωB97X-D3(BJ), and the other methods start from it. Open shells are unrestricted, and so is a singlet where that was found to lower it. The main method is ωB97M-V, whose VV10 term is added after convergence, and B2GP-PLYP is a double hybrid. Each species has the spin that is lowest in ωB97M-V, unless all three other functionals put another lower. PBE0, and r²SCAN more so, tend to spread a hole or an extra electron too widely, which makes such ions too stable. An anion counts only if it holds its electron, in ωB97M-V and at its own structure, since the energy of one that doesn't depends on the basis.", "CCSD(T)": "On BHandHLYP's determinant of the same state, in x2c-QZVPPall with diffuse s to f functions (on H, x2c-TZVPPall with diffuse s and p). The empty orbitals are cut to the natural ones with fillings over about 10⁻⁴, and MP2 adds the rest. The valence is correlated, with the outer core of groups 1 to 12 and the filled d shell of groups 13 and 14. It isn't extrapolated to a complete basis.", "shared_terms": "Every method's value includes the same spin–orbit shift, from two-component X2C with Boettger's screening, in a split-valence basis, with 30% exact and 70% non-collinear Slater exchange, whose spin part is scaled where a transition metal's spin would otherwise change. In tests that scaling itself lowered a state by up to 0.14 eV (2% of an ionisation energy), and which states had it isn't recorded. The shift can also miss much of a degenerate level's lowering, which matters most in small radicals of heavy metals. Adiabatic values and thresholds are for 0 K, with the same unscaled zero-point energies. Vertical ones have none. An affinity is positive where the anion lies below the neutral.", "neutrals_whose_search_was_refined_in_PBE0-D3(BJ)_in_dft": ["OH"]}, "checks_against_measurements": ["On 24 measured vertical ionisation energies of transition metals' compounds (d⁰ and d¹⁰ halides and oxides, metallocenes and two carbonyls), ωB97M-V is off by a mean of 0.22 eV (2.3%), which passes the limit of 5% that was set beforehand, as do its trends. It had no case like this one, so this counts as unchecked.", "On 23 measured adiabatic ionisation energies of transition metals' compounds (small oxides, carbonyls, Cp compounds and three monofluorides), ωB97M-V is off by a mean of 0.22 eV (2.9%), which passes the limit of 5% that was set beforehand, as do its trends. It had no case like this one, so this counts as unchecked.", "On 36 measured adiabatic electron affinities of transition metals' compounds (mostly oxides and carbonyls, with only two halides), ωB97M-V is off by a mean of 0.20 eV (9.8%), which passes the limit of 12% that was set beforehand, as do its trends. It had no case like this one, so this counts as unchecked.", "On 14 measured vertical detachment energies (two thirds of them of metal halides' closed-shell anions), ωB97M-V is off by a mean of 0.13 eV (2.7%), but that is too few to judge. It gave no value for 1 more. Its mean signed error is -2.0%, and its largest is 0.22 eV. Its differences between related molecules are 17% off, and 5 of the 5 that are clearly not zero have the right sign. The other methods' mean errors are PBE0-D3(BJ) 11.1% on 14, r²SCAN-D4 15.0% on 14, B2GP-PLYP-D3(BJ) 5.4% on 14, CCSD(T) 1.2% on 14.", "On 16 measured thresholds of dissociative ionisation (of halomethanes, three hydrides and three carbonyls), ωB97M-V is off by a mean of 0.25 eV (2.1%), which passes the limit of 3% that was set beforehand, as do its trends. It had no case like this one, so this counts as unchecked.", "Vertical affinities and the other thresholds have no check of their own."], "check_of_the_search": "120 of these molecules, of up to 25 atoms, were drawn at random and calculated again from other starts, with twice the search. Of 63 main-group ones, 59 kept their ionisation energies and adiabatic affinity within 0.05 eV (about 0.5% of an ionisation energy), and in 1 a value changed by over 0.2 eV or only one search found the ion. Of 57 with a transition metal, 54 kept their ionisation energies and adiabatic affinity within 0.05 eV (about 0.5% of an ionisation energy), and in none a value changed by over 0.2 eV or only one search found the ion.", "check_in_a_second_code": "Psi4 1.11 repeated ωB97M-V's single points for 56 small molecules drawn at random, from its own first guess and with no search for the electronic state. Of 99 adiabatic ionisation energies and affinities, 88 agree within 0.02 eV (about 0.2% of an ionisation energy, or 1% of an affinity), and 9 differ by over 0.1 eV. In 8 of those Psi4's total energies are the higher, as they would be if it stopped in a higher state. The median difference is 0.3 meV. ", "doubts": ["Some of these results are doubtful; see the notes after them."], "ionisation": {"vertical_ionisation_energy": {"eV": {"ωB97M-V": 8.4, "PBE0-D3(BJ)": 8.36, "r²SCAN-D4": 8.28, "B2GP-PLYP-D3(BJ)": 8.6, "CCSD(T)": 8.6}, "agreement": "They agree on its sign, and span 0.32 eV (4% of ωB97M-V's).", "of_which_eV": {"spin–orbit": 0.0}}, "adiabatic_ionisation_energy": {"eV": {"ωB97M-V": 8.03, "PBE0-D3(BJ)": 8.03, "r²SCAN-D4": 8.06, "B2GP-PLYP-D3(BJ)": 8.22, "CCSD(T)": 8.3}, "agreement": "They agree on its sign, and span 0.27 eV (3% of ωB97M-V's).", "of_which_eV": {"zero-point": -0.01, "spin–orbit": 0.02}}, "the_ion's_relaxation_from_the_neutral's_structure_in_ωB97M-V_eV": -0.38, "the_orbital_that_is_emptied_in_ωB97M-V": {"percent_on": {"O 2p": 78, "La 5d": 8, "La 5p": 4, "beyond the free atoms' filled and partly filled shells": 8}, "rms_radius_Å": 1.4, "without_that_electron_it_is_a": "doublet"}}, "attachment": {"vertical_electron_affinity": {"eV": {"ωB97M-V": 0.56, "PBE0-D3(BJ)": 0.7, "r²SCAN-D4": 0.64, "B2GP-PLYP-D3(BJ)": 0.64, "CCSD(T)": 0.66}, "agreement": "They agree on its sign, and span 0.14 eV (25% of ωB97M-V's).", "of_which_eV": {"spin–orbit": 0.0}}, "adiabatic_electron_affinity": {"eV": {"ωB97M-V": 0.54, "PBE0-D3(BJ)": 0.67, "r²SCAN-D4": 0.64, "B2GP-PLYP-D3(BJ)": 0.66, "CCSD(T)": 0.66}, "agreement": "They agree on its sign, and span 0.13 eV (24% of ωB97M-V's).", "of_which_eV": {"zero-point": 0.02, "spin–orbit": 0.01}}, "anion's_vertical_detachment_energy": {"eV": {"ωB97M-V": 0.67, "PBE0-D3(BJ)": 0.81, "r²SCAN-D4": 0.75, "B2GP-PLYP-D3(BJ)": 0.74, "CCSD(T)": 0.77}, "agreement": "They agree on its sign, and span 0.14 eV (21% of ωB97M-V's).", "of_which_eV": {"spin–orbit": 0.0}}, "the_ion's_relaxation_from_the_neutral's_structure_in_ωB97M-V_eV": 0.04, "the_extra_electron's_orbital_in_the_relaxed_anion_in_ωB97M-V": {"percent_on": {"La 6s": 58, "La 5d": 5, "beyond the free atoms' filled and partly filled shells": 35}, "rms_radius_Å": 3.4, "without_that_electron_it_is_a": "singlet"}}, "breaking": {"a_threshold_is": "The least energy that an electron has to bring, for two parts at rest in their lowest forms. An ion can appear later than that, since no barrier or rate of breaking is calculated, and attachment happens only at the molecule's resonances, which aren't calculated either. A negative threshold means that the step gives out energy. To break a bond into neutrals or an ion pair, an electron usually has to excite the molecule first, which can take several eV more than the energy given. Only the breaks that are listed were calculated, and another, such as one within a ligand or the loss of H2 or HX, may need less.", "breaks": [{"parts": [{"species": "La(OH)", "name": "hydroxolanthanum", "spins": {"La(OH)": "singlet", "La(OH)⁺": "doublet", "La(OH)⁻": "doublet"}, "in_ωB97M-V_eV": {"adiabatic ionisation energy": 5.34, "adiabatic electron affinity": 0.34}}, {"species": "O", "name": "oxygen atom", "spins": {"O": "triplet", "O⁺": "quartet", "O⁻": "doublet"}, "in_ωB97M-V_eV": {"adiabatic ionisation energy": 13.79, "adiabatic electron affinity": 1.47}}], "thresholds": [{"bond dissociation energy at 0 K": "LaO(OH) → La(OH) + O", "eV": {"ωB97M-V": 7.12, "PBE0-D3(BJ)": 7.07, "r²SCAN-D4": 7.28, "B2GP-PLYP-D3(BJ)": 7.12, "CCSD(T)": 7.13}, "agreement": "They agree on its sign, and span 0.21 eV (3% of ωB97M-V's).", "of_which_eV": {"zero-point": -0.06, "spin–orbit": 0.0}}, {"dissociative ionisation": "e⁻ + LaO(OH) → La(OH)⁺ + O + 2 e⁻", "eV": {"ωB97M-V": 12.46, "PBE0-D3(BJ)": 12.39, "r²SCAN-D4": 12.61, "B2GP-PLYP-D3(BJ)": 12.56, "CCSD(T)": 12.67}, "agreement": "They agree on its sign, and span 0.28 eV (2% of ωB97M-V's).", "of_which_eV": {"zero-point": -0.05, "spin–orbit": 0.04}, "dissociation_energy_of_LaO(OH)⁺_into_these_in_ωB97M-V_eV": 4.43}, {"dissociative ionisation": "e⁻ + LaO(OH) → La(OH) + O⁺ + 2 e⁻", "eV": {"ωB97M-V": 20.9, "PBE0-D3(BJ)": 20.9, "r²SCAN-D4": 20.97, "B2GP-PLYP-D3(BJ)": 20.76, "CCSD(T)": 20.63}, "agreement": "They agree on its sign, and span 0.34 eV (2% of ωB97M-V's).", "of_which_eV": {"zero-point": -0.06, "spin–orbit": 0.0}, "dissociation_energy_of_LaO(OH)⁺_into_these_in_ωB97M-V_eV": 12.87}, {"dissociative attachment": "e⁻ + LaO(OH) → La(OH)⁻ + O", "eV": {"ωB97M-V": 6.78, "PBE0-D3(BJ)": 6.58, "r²SCAN-D4": 6.79, "B2GP-PLYP-D3(BJ)": 6.76, "CCSD(T)": 6.67}, "agreement": "They agree on its sign, and span 0.21 eV (3% of ωB97M-V's).", "of_which_eV": {"zero-point": -0.08, "spin–orbit": -0.05}, "dissociation_energy_of_LaO(OH)⁻_into_these_in_ωB97M-V_eV": 7.32}, {"dissociative attachment": "e⁻ + LaO(OH) → La(OH) + O⁻", "eV": {"ωB97M-V": 5.65, "PBE0-D3(BJ)": 5.7, "r²SCAN-D4": 5.79, "B2GP-PLYP-D3(BJ)": 5.74, "CCSD(T)": 5.74}, "agreement": "They agree on its sign, and span 0.14 eV (2% of ωB97M-V's).", "of_which_eV": {"zero-point": -0.06, "spin–orbit": 0.0}, "dissociation_energy_of_LaO(OH)⁻_into_these_in_ωB97M-V_eV": 6.19}, {"ion pair": "e⁻ + LaO(OH) → La(OH)⁺ + O⁻ + e⁻", "eV": {"ωB97M-V": 10.99, "PBE0-D3(BJ)": 11.02, "r²SCAN-D4": 11.12, "B2GP-PLYP-D3(BJ)": 11.18, "CCSD(T)": 11.28}, "agreement": "They agree on its sign, and span 0.29 eV (3% of ωB97M-V's).", "of_which_eV": {"zero-point": -0.05, "spin–orbit": 0.04}}]}, {"parts": [{"species": "LaO", "name": "lanthanum monoxide", "spins": {"LaO": "doublet", "LaO⁺": "singlet", "LaO⁻": "singlet"}, "in_ωB97M-V_eV": {"adiabatic ionisation energy": 5.11, "adiabatic electron affinity": 0.97}}, {"species": "OH", "name": "hydroxyl radical", "spins": {"OH": "doublet", "OH⁺": "triplet", "OH⁻": "singlet"}, "in_ωB97M-V_eV": {"adiabatic ionisation energy": 12.98, "adiabatic electron affinity": 1.7}}], "thresholds": [{"bond dissociation energy at 0 K": "LaO(OH) → LaO + OH", "eV": {"ωB97M-V": 4.79, "PBE0-D3(BJ)": 4.61, "r²SCAN-D4": 4.71, "B2GP-PLYP-D3(BJ)": 4.67, "CCSD(T)": 4.65}, "agreement": "They agree on its sign, and span 0.18 eV (4% of ωB97M-V's).", "of_which_eV": {"zero-point": -0.11, "spin–orbit": 0.02}}, {"dissociative ionisation": "e⁻ + LaO(OH) → LaO⁺ + OH + 2 e⁻", "eV": {"ωB97M-V": 9.91, "PBE0-D3(BJ)": 9.89, "r²SCAN-D4": 9.93, "B2GP-PLYP-D3(BJ)": 9.97, "CCSD(T)": 9.89}, "agreement": "They agree on its sign, and span 0.08 eV (1% of ωB97M-V's).", "of_which_eV": {"zero-point": -0.1, "spin–orbit": 0.01}, "dissociation_energy_of_LaO(OH)⁺_into_these_in_ωB97M-V_eV": 1.88}, {"dissociative ionisation": "e⁻ + LaO(OH) → LaO + OH⁺ + 2 e⁻", "eV": {"ωB97M-V": 17.77, "PBE0-D3(BJ)": 17.56, "r²SCAN-D4": 17.7, "B2GP-PLYP-D3(BJ)": 17.6, "CCSD(T)": 17.57}, "agreement": "They agree on its sign, and span 0.21 eV (1% of ωB97M-V's).", "of_which_eV": {"zero-point": -0.15, "spin–orbit": 0.02}, "dissociation_energy_of_LaO(OH)⁺_into_these_in_ωB97M-V_eV": 9.74}, {"dissociative attachment": "e⁻ + LaO(OH) → LaO⁻ + OH", "eV": {"ωB97M-V": 3.82, "PBE0-D3(BJ)": 3.71, "r²SCAN-D4": 3.91, "B2GP-PLYP-D3(BJ)": 3.73, "CCSD(T)": 3.63}, "agreement": "They agree on its sign, and span 0.28 eV (7% of ωB97M-V's).", "of_which_eV": {"zero-point": -0.11, "spin–orbit": 0.02}, "dissociation_energy_of_LaO(OH)⁻_into_these_in_ωB97M-V_eV": 4.36}, {"dissociative attachment": "e⁻ + LaO(OH) → LaO + OH⁻", "eV": {"ωB97M-V": 3.09, "PBE0-D3(BJ)": 3.03, "r²SCAN-D4": 3.1, "B2GP-PLYP-D3(BJ)": 2.94, "CCSD(T)": 2.87}, "agreement": "They agree on its sign, and span 0.23 eV (7% of ωB97M-V's).", "of_which_eV": {"zero-point": -0.1, "spin–orbit": 0.02}, "dissociation_energy_of_LaO(OH)⁻_into_these_in_ωB97M-V_eV": 3.63}, {"ion pair": "e⁻ + LaO(OH) → LaO⁺ + OH⁻ + e⁻", "eV": {"ωB97M-V": 8.2, "PBE0-D3(BJ)": 8.31, "r²SCAN-D4": 8.32, "B2GP-PLYP-D3(BJ)": 8.23, "CCSD(T)": 8.11}, "agreement": "They agree on its sign, and span 0.21 eV (3% of ωB97M-V's).", "of_which_eV": {"zero-point": -0.1, "spin–orbit": 0.01}}]}], "notes": ["In ωB97M-V the lowest dissociative ionisation here is e⁻ + LaO(OH) → LaO⁺ + OH + 2 e⁻, at 9.91 eV. It's the lowest in the other methods too.", "In ωB97M-V the lowest dissociative attachment here is e⁻ + LaO(OH) → LaO + OH⁻, at 3.09 eV. It's the lowest in the other methods too."]}, "structures": [{"species": "LaO(OH)", "spin": "singlet", "starts_relaxed": {"by the learned potential": 24, "by DFT": 5}, "in_ωB97X-D3(BJ)": {"parts": [{"part": "La", "count": 1, "Hirshfeld_charge_e": 1.0}, {"part": "O", "count": 1, "distances_Å": {"La–O": 1.93}, "Hirshfeld_charge_e": -0.64}, {"part": "OH", "count": 1, "distances_Å": {"La–O": 2.216}, "Hirshfeld_charge_e": -0.37}], "angles_degrees": {"O–La–O": [113]}, "zero_point_energy_eV": 0.389, "harmonic_wavenumbers_cm⁻¹": "148 390 466 526 796 3953", "atoms_Å": "La 0.000 0.000 0.000; O 0.996 -0.039 1.652; O 0.846 -1.318 -1.568; H 1.552 -1.934 -1.756"}}, {"species": "LaO(OH)⁺", "spin": "doublet", "⟨S²⟩_in_ωB97M-V": 0.76, "starts_relaxed": {"by the learned potential": 20, "by DFT": 6}, "in_ωB97X-D3(BJ)": {"parts": [{"part": "La", "count": 1, "Hirshfeld_charge_e": 1.49, "Hirshfeld_spin": 0.04}, {"part": "O", "count": 1, "distances_Å": {"La–O": 2.161}, "Hirshfeld_charge_e": -0.28, "Hirshfeld_spin": 0.94}, {"part": "OH", "count": 1, "distances_Å": {"La–O": 2.068}, "Hirshfeld_charge_e": -0.21, "Hirshfeld_spin": 0.02}], "angles_degrees": {"O–La–O": [106]}, "zero_point_energy_eV": 0.38, "harmonic_wavenumbers_cm⁻¹": "113 416 473 548 669 3912", "atoms_Å": "La 0.000 0.000 0.000; O 1.272 -0.163 1.740; O 0.879 -1.147 -1.479; H 1.335 -1.696 -2.121"}}, {"species": "LaO(OH)⁻", "spin": "doublet", "⟨S²⟩_in_ωB97M-V": 0.75, "starts_relaxed": {"by the learned potential": 20, "by DFT": 6}, "in_ωB97X-D3(BJ)": {"parts": [{"part": "La", "count": 1, "Hirshfeld_charge_e": 0.12, "Hirshfeld_spin": 0.99}, {"part": "O", "count": 1, "distances_Å": {"La–O": 1.967}, "Hirshfeld_charge_e": -0.7, "Hirshfeld_spin": 0.0}, {"part": "OH", "count": 1, "distances_Å": {"La–O": 2.279}, "Hirshfeld_charge_e": -0.42, "Hirshfeld_spin": 0.01}], "angles_degrees": {"O–La–O": [110]}, "zero_point_energy_eV": 0.373, "harmonic_wavenumbers_cm⁻¹": "148 342 393 456 734 3942", "atoms_Å": "La 0.000 0.000 0.000; O 1.363 -0.043 1.417; O 0.581 -1.413 -1.691; H 1.313 -2.005 -1.857"}}], "notes_on_the_results": {"doubts": ["In the reference determinant of B2GP-PLYP-D3(BJ), La(OH)⁻ is a mixture of spins (⟨S²⟩ is 0.93, against 0.75 for a pure doublet), which makes B2GP-PLYP-D3(BJ) less sure."]}, "run_times": ["search over shapes, conformers and spins, with the learned potential OrbMol-v2, 3 runs (2 to 4 atoms): 10 to 17 s each on 4 vCPUs (AMD EPYC).", "ωB97X-D3(BJ) relaxations of a neutral species, with its vibrations, and its single points in four functionals and with spin–orbit coupling, and its ions at that structure, its Hartree–Fock orbitals and its dipole in small fields, in PySCF, 5 runs (1 to 4 atoms): 21 to 657 s each on 4 vCPUs (AMD EPYC).", "CCSD(T) in a quadruple-zeta basis, in PySCF, 3 runs (4 atoms): 132 to 273 s each on 8 vCPUs (AMD EPYC).", "search over the ions' shapes, conformers and spins, with the learned potential OrbMol-v2, 2 runs (3 to 4 atoms): 16 to 17 s each on 4 vCPUs (AMD EPYC).", "ωB97X-D3(BJ) relaxations of a cation, with its vibrations, and its single points in four functionals and with spin–orbit coupling, in PySCF, 5 runs (1 to 4 atoms): 7 to 268 s each on 4 vCPUs (AMD EPYC).", "ωB97X-D3(BJ) relaxations of an anion, with its vibrations, and its single points in four functionals and with spin–orbit coupling, in PySCF, 5 runs (1 to 4 atoms): 10 to 288 s each on 4 vCPUs (AMD EPYC).", "CCSD(T) in a quadruple-zeta basis, in PySCF, 12 runs (1 to 3 atoms): 5 to 225 s each on 4 vCPUs (AMD EPYC)."]}